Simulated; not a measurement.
{"formula": "C14H11N5", "space_group": "P-1", "property": "band gap under pressure", "method": {"name": "r²SCAN+rVV10, from cells of slightly less and more volume with the shape and atoms relaxed, at 0 K", "program": "dft", "known_error": "In our tests of r²SCAN on nine mostly stiff crystals without moments, the gap's dE/d ln V was on average 1.0 eV from the measured one and its dE/dP 7 meV per GPa, though a soft crystal's error per GPa can be many times that."}, "notes": ["Its molecules, chains or layers are only weakly bound to one another, so the modulus, and any slope per GPa, is rough.", "The remaining notes are on the crystal's structure and ground state.", "In a crystal of molecules, the gap in r²SCAN+rVV10 was typically 35 to 45% narrower than by G₀W₀ in our tests."], "values": {"gap_slope_with_pressure_meV_per_GPa": -122, "gap_slope_with_log_volume_eV": 1.53, "least_direct_gap_slope_with_log_volume_eV": 1.35, "hydrostatic_bulk_modulus_GPa": 12.6}, "structure": {"cell": {"a": 7.842, "b": 8.433, "c": 9.457, "alpha": 107.97, "beta": 105.88, "gamma": 94.15}, "sites": [["C", "2i", 0.0426, 0.4356, 0.2625], ["C", "2i", 0.0544, 0.3045, 0.1357], ["C", "2i", 0.055, 0.8762, 0.1445], ["C", "2i", 0.0728, 0.7388, 0.012], ["C", "2i", 0.0966, 0.4719, 0.755], ["C", "2i", 0.1042, 0.9545, 0.7018], ["C", "2i", 0.1105, 0.0796, 0.8435], ["C", "2i", 0.1919, 0.0811, 0.3881], ["C", "2i", 0.214, 0.6441, 0.0291], ["C", "2i", 0.2246, 0.512, 0.9006], ["C", "2i", 0.347, 0.6686, 0.1745], ["C", "2i", 0.3472, 0.832, 0.5937], ["C", "2i", 0.3802, 0.0505, 0.8551], ["C", "2i", 0.4341, 0.6956, 0.6448], ["H", "2i", 0.1049, 0.368, 0.6564], ["H", "2i", 0.1433, 0.4648, 0.3757], ["H", "2i", 0.164, 0.234, 0.1498], ["H", "2i", 0.2334, 0.7791, 0.4868], ["H", "2i", 0.3168, 0.1476, 0.4795], ["H", "2i", 0.3317, 0.4389, 0.9167], ["H", "2i", 0.3355, 0.604, 0.6534], ["H", "2i", 0.4432, 0.9147, 0.5722], ["H", "2i", 0.4968, 0.6293, 0.5593], ["H", "2i", 0.4631, 0.2504, 0.2409], ["H", "2i", 0.475, 0.9381, 0.1087], ["N", "2i", 0.0422, 0.1288, 0.4158], ["N", "2i", 0.205, 0.9611, 0.2624], ["N", "2i", 0.2789, 0.9392, 0.7121], ["N", "2i", 0.2865, 0.1371, 0.9382], ["N", "2i", 0.4622, 0.6732, 0.2836]], "relaxed_in": "r²SCAN+rVV10", "starting_structure": "a measured one from the Crystallography Open Database"}, "ground_state": {"method": "r²SCAN+rVV10", "program": "dft", "energy_above_hull_meV_per_atom": 215, "band_gap_eV": 3.02, "magnetic_order": "none"}, "notes_on_the_results": {"notes": ["With 2% less and more volume (steps of 0.02 in ln V), and the shape and atoms relaxed, the pressure changes by +0.27 and −0.23 GPa, which is a bulk modulus of 12.6 GPa. Each 1% of volume changes a by 0.26%, b by 0.47% and c by 0.40%, and the angles too.", "The r²SCAN+rVV10 gap changes by −31 meV when squeezed and by +30 meV when stretched, so dE/d ln V is 1.53 eV and dE/dP is −121.7 meV per GPa.", "The least direct gap changes by −28 meV when squeezed and by +26 meV when stretched, so its dE/d ln V is 1.35 eV and its dE/dP is −106.8 meV per GPa.", "The remaining notes are on the crystal's structure and ground state.", "Its volume ends 5% smaller than in the measured structure from which it began. The calculation leaves out thermal and zero-point expansion."]}, "run_times": {"this_property": ["r²SCAN+rVV10 relaxation in a fixed cell, 11 runs (60 atoms, 96 k-points): from 42 s (1 step) to 4.2 min (10 steps) on 16 vCPUs (Intel Xeon), summing to 29 min.", "r²SCAN+rVV10 single point with band energies, 3 runs (60 atoms, 18 k-points, bands at 65 k-points): 28 to 35 s each on 16 vCPUs (Intel Xeon), summing to 94 s.", "Together these used 8.2 vCPU-hours."]}}